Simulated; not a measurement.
{"material": "Cr(110) on Mo₂C(110) (ζ-Fe₂N structure)", "family": "metal films on conducting carbides and nitrides", "design": {"metal": "Cr(110)", "substrate": "Mo2C(110)"}, "interface": "Cr(110) on Mo₂C(110) (ζ-Fe₂N structure)", "metal_structure": "bcc", "model": "A clean film on a clean face, at 0 K. It is strained to a common cell with at least six of its atoms to a layer, and never to a smaller one or a multiple of that, even where the two lattices match, so it usually meets the face at many different sites. The work of adhesion is the work to part them, or twice the metal's surface energy if that is less. The contact angle follows from it by the Young–Dupré equation.", "method": "r²SCAN+rVV10 with PAW at 450 eV, in our DFT code. The learned potential PET-MAD searched for the face's reconstruction and the film's placing, and DFT relaxed the lowest that it found, with the ceramic's lower half held and the film's outer layers rigid. There is no dipole correction. The metal's surface energy is for the film's own strain, by r²SCAN+rVV10 in our DFT code, with its own PAW datasets and a smooth cutoff centred on 480 eV. The crystal was strained in the plane as the film is, and its planes' spacing was relaxed. A slab of eight such planes, with one cell in the plane and so no room to reconstruct, was relaxed, and counted from that crystal. With no strain that method gives 3.13 J/m², against 3.13 at 450 eV in our DFT code. Each material's crystal, the ceramic's surface energy and an insulator's band edges were calculated once beforehand, and aren't among this design's timed runs. The crystals and edges are from our DFT code, and a surface energy whose method isn't given above is from our DFT code.", "check_against_measurements": {"summary": "The work of adhesion was compared with published wetting, mostly read at second hand (Samsonov 1980, Xiao 1996, Nicholas 1998, Frage 2002, and others). Nearly all is of liquid drops, whose works were divided by 0.78, the median ratio of the liquids' measured tensions to the calculated surface energies. Only six pairs on these crystals were scored, too few for a verdict. Changes between Ag, Cu, Co and Ni on TiN were 0.89 J/m² off, against 1.68 for predicting none. The one change of substrate was 2.7 J/m² off, against a single doubtful angle for Co on ZrN, so the least change is supported only for a change of metal. On TiN and TiC, Ag, Cu, Co and Sn came out 0.5 to 1.2 J/m² too high. Pairs that reacted in the laboratory or were disputed were left out, though some are allowed here, such as Co on TiC. The angle was not scored, and the height is unchecked. Those six are all on the rock salt structure. Two that were found later, Cu on Mo₂C and Ag on Ti₂SnC, were missed by 0.1 and 0.2 J/m². The second was calculated to wet fully, so its value is just twice silver's surface energy. The other structures are unchecked, as are films of Sb, Bi and compounds.", "properties": {"work of adhesion": {"bar": "missed, with an error in a change of 1.30 J/m² where at most 0.45 was allowed, on 4 independent changes where 8 were needed", "least_change_taken_as_resolved": "1.5 J/m²"}}}, "warnings": ["This method makes chromium far too magnetic, with 2.4 to 2.8 μB inside test films and a lattice constant of 2.945 Å in our DFT code, and 2.7 μB and 2.950 Å for the crystal in VASP, against a measured 0.62 μB and 2.884 Å (as quoted by Harris-Lee et al. 2021, arXiv:2103.02532). Held nonmagnetic, in cells of other strains, its surface energy was a quarter higher, and its work to part about 0.1 J/m² higher on three oxides and 1.0 higher on one nitride. So its values needn't be real chromium's.", "The pair was screened for reactions by a potential with no spin, which can miss this metal's."], "caution": "Some of these results are doubtful; see the notes after them.", "work_of_adhesion_J_per_m2": 3.75, "work_to_part_J_per_m2": 3.75, "work_to_part_before_sides_relax_J_per_m2": 4.41, "work_to_part_by_PET_MAD_J_per_m2": 4.63, "given_back_as_sides_relax_J_per_m2": {"film": 0.46, "ceramic": 0.2}, "contact_angle_degrees": 70, "metal_surface_energy_J_per_m2": 2.79, "ceramic_surface_energy_mean_of_both_faces_J_per_m2": 3.33, "first_layer_above_highest_ceramic_atom_angstrom": 1.83, "first_layer_to_nearest_ceramic_atom": {"Cr–Mo": {"least_angstrom": 2.31, "mean_angstrom": 2.68, "film_atoms": 6, "film_atoms_near_the_least": 3, "near_means_within_angstrom": 0.35}, "Cr–C": {"least_angstrom": 2.24, "mean_angstrom": 3.1, "film_atoms": 6, "film_atoms_near_the_least": 1, "near_means_within_angstrom": 0.35}}, "in_the_top_angstrom_of_a_cell_of_the_bare_face": "4 Mo and 2 C", "area_angstrom2": 39.8, "film_principal_strains": [0.0624, 0.0189], "angle_as_laid_between_film_shortest_in_plane_bond_and_face_shortest_repeat_degrees": 0.0, "k_mesh": [5, 3, 1], "crystals": ["Mo₂C is indexed in Pbcn, with a = 4.718 Å, b = 6.040 Å, c = 5.197 Å, as DFT relaxed it. It started from the Materials Project's entry mp-1552, which PET-MAD relaxed first."], "structure_relaxed_by_PET_MAD": {"cell_angstrom": [[0.0, 5.197, 0.0], [-7.664, 0.0, 0.0], [0.0, 0.0, 28.294]], "elements": ["Mo", "Mo", "Mo", "Mo", "C", "C", "C", "C", "Mo", "Mo", "Mo", "Mo", "Mo", "Mo", "Mo", "Mo", "C", "C", "C", "C", "Mo", "Mo", "Mo", "Mo", "Mo", "Mo", "Mo", "Mo", "C", "C", "C", "C", "Mo", "Mo", "Mo", "Mo", "Cr", "Cr", "Cr", "Cr", "Cr", "Cr", "Cr", "Cr", "Cr", "Cr", "Cr", "Cr", "Cr", "Cr", "Cr", "Cr", "Cr", "Cr", "Cr", "Cr", "Cr", "Cr", "Cr", "Cr"], "positions_angstrom": [[-3.366, 2.209, 5.5], [-7.199, 0.388, 5.5], [-0.824, 3.112, 6.356], [-4.656, 4.683, 6.356], [-2.696, 4.009, 5.951], [-6.528, 3.788, 5.952], [-0.053, 1.306, 7.166], [-3.885, 1.293, 7.166], [-1.97, 0.374, 7.127], [-5.802, 2.224, 7.127], [-6.932, 4.766, 8.102], [-3.101, 3.03, 8.102], [-0.57, 2.206, 8.992], [-4.404, 0.393, 8.992], [-5.556, 3.013, 9.909], [-1.724, 4.783, 9.909], [-7.485, 3.898, 9.95], [-3.652, 3.898, 9.95], [-4.82, 1.307, 10.876], [-0.978, 1.301, 10.864], [-6.737, 0.41, 10.892], [-2.908, 2.184, 10.893], [-4.06, 4.794, 11.799], [-0.215, 3.002, 11.807], [-5.319, 2.117, 12.773], [-1.459, 0.45, 12.743], [-6.419, 4.762, 13.737], [-2.598, 3.035, 13.671], [-4.529, 3.896, 13.607], [-0.708, 3.925, 13.631], [-1.869, 1.374, 14.658], [-5.761, 1.094, 14.966], [-7.593, 2.203, 14.552], [-3.759, 0.414, 14.574], [-1.039, 4.847, 15.503], [-4.883, 2.901, 15.409], [-7.021, 3.664, 16.906], [-4.829, 5.488, 16.908], [-9.92, 7.112, 16.616], [-6.968, 6.363, 16.862], [-4.75, 2.805, 17.695], [-10.451, 4.282, 16.873], [-8.61, 5.389, 18.635], [-6.221, 7.011, 18.952], [-10.975, 3.758, 18.991], [-6.069, 4.546, 18.878], [-11.072, 6.252, 18.819], [-8.573, 2.795, 18.716], [-7.312, 3.659, 20.711], [-4.758, 5.391, 20.711], [-9.867, 7.124, 20.711], [-7.312, 6.257, 20.712], [-4.758, 2.792, 20.712], [-9.867, 4.525, 20.712], [-8.59, 5.391, 22.794], [-6.035, 7.124, 22.794], [-11.145, 3.659, 22.794], [-6.035, 4.525, 22.794], [-11.144, 6.257, 22.794], [-8.59, 2.792, 22.794]]}, "structure_relaxed_by_DFT": {"cell_angstrom": [[0.0, 5.197, 0.0], [-7.664, 0.0, 0.0], [0.0, 0.0, 28.294]], "elements": ["Mo", "Mo", "Mo", "Mo", "C", "C", "C", "C", "Mo", "Mo", "Mo", "Mo", "Mo", "Mo", "Mo", "Mo", "C", "C", "C", "C", "Mo", "Mo", "Mo", "Mo", "Mo", "Mo", "Mo", "Mo", "C", "C", "C", "C", "Mo", "Mo", "Mo", "Mo", "Cr", "Cr", "Cr", "Cr", "Cr", "Cr", "Cr", "Cr", "Cr", "Cr", "Cr", "Cr", "Cr", "Cr", "Cr", "Cr", "Cr", "Cr", "Cr", "Cr", "Cr", "Cr", "Cr", "Cr"], "positions_angstrom": [[-3.366, 2.209, 5.5], [-7.199, 0.388, 5.5], [-0.824, 3.112, 6.356], [-4.656, 4.683, 6.356], [-2.696, 4.009, 5.951], [-6.528, 3.788, 5.952], [-0.053, 1.306, 7.166], [-3.885, 1.293, 7.166], [-1.97, 0.374, 7.127], [-5.802, 2.224, 7.127], [-6.932, 4.766, 8.102], [-3.101, 3.03, 8.102], [-0.57, 2.206, 8.992], [-4.404, 0.393, 8.992], [-5.556, 3.013, 9.909], [-1.724, 4.783, 9.909], [-7.485, 3.898, 9.95], [-3.652, 3.898, 9.95], [-4.81, 1.298, 10.875], [-0.978, 1.307, 10.864], [-6.737, 0.426, 10.881], [-2.911, 2.184, 10.883], [-4.064, 4.791, 11.812], [-0.221, 3.002, 11.796], [-5.331, 2.186, 12.727], [-1.523, 0.427, 12.697], [-6.479, 4.849, 13.629], [-2.66, 2.998, 13.651], [-4.574, 3.935, 13.665], [-0.741, 3.889, 13.606], [-1.931, 1.378, 14.689], [-5.776, 1.216, 14.768], [-7.648, 2.165, 14.563], [-3.821, 0.453, 14.609], [-1.088, 4.858, 15.357], [-5.026, 2.957, 15.422], [-7.349, 3.808, 17.263], [-4.944, 5.611, 17.169], [-10.058, 7.266, 16.764], [-7.378, 6.432, 17.275], [-4.915, 3.024, 17.726], [-10.254, 4.623, 17.341], [-8.775, 5.58, 19.309], [-6.23, 7.293, 19.448], [-11.301, 3.873, 19.468], [-6.233, 4.748, 19.426], [-11.307, 6.433, 19.382], [-8.77, 2.976, 19.316], [-7.489, 3.86, 21.462], [-4.934, 5.593, 21.462], [-10.044, 7.325, 21.462], [-7.489, 6.459, 21.462], [-4.934, 2.994, 21.462], [-10.044, 4.726, 21.462], [-8.767, 5.593, 23.544], [-6.212, 7.325, 23.544], [-11.322, 3.86, 23.544], [-6.212, 4.726, 23.544], [-11.322, 6.459, 23.544], [-8.767, 2.994, 23.544]]}, "notes_on_the_results": {"warnings": ["To fit the cell, the film's area is enlarged by over 5%. The metal's surface energy is that strained film's. The comparison with measurements used unstrained ones, so it doesn't test this one.", "The work to part, the contact angle and any cap on the work of adhesion are the strained film's too. A thick film or a drop would shed the strain, and its values would need a less strained cell."]}, "run_times": ["search of a film's placings with PET-MAD (60 atoms): 43 s on 16 vCPUs (Intel Xeon).", "r²SCAN+rVV10 relaxation of a slab in our DFT code, 5 runs (24 to 60 atoms): 56 to 1,880 s each on 16 vCPUs (Intel Xeon).", "r²SCAN+rVV10 relaxation of a metal's crystal and slab in our DFT code, 2 runs (16 atoms): 45 to 141 s each on 16 vCPUs (AMD EPYC, Intel Xeon)."]}